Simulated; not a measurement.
{"formula": "SrMnInBr5", "space_group": "C2/c", "property": "orbital make-up of the electronic states", "method": {"name": "r²SCAN+U+rVV10 (U = 1.7 eV on Mn), with Löwdin's projections of the states", "program": "our DFT code", "known_error": "In our tests on eleven compounds of Cr to Ni, VASP's U, which acts on other orbitals than our DFT code's, gave the d states 1 to 9 points more of the valence edge, in one made the lowest empty state another band's, and moved the d states' centre up by up to 0.4 eV and the anion's p down by up to 0.6 in the five where those were compared, while another choice of orbitals often changes a share by 10 to 60% of itself."}, "notes": ["Our DFT code projects the states on free atoms' orbitals, made orthogonal by Löwdin's method, and our own script averages over energy, so counts and shares are approximate.", "A shell's centre is the mean energy of the middle 80% of its filled states, over all its element's atoms, and its marks are the means around their 10% and 90% points. Its count includes its share of the bonds, so a formally empty shell has one too.", "Energies are from the valence-band top, and states are counted down to −12 eV, or −17 for In 5s, In 5p and Br 4p. A shell may have gaps between its marks, so its centre is a mean and needn't be a level. Weight in a distant band can pull a mark far out, and the centre too.", "The U lowers the filled states of the shell that it acts on and raises the empty ones, so these figures depend on its size.", "The shares of the highest filled and the lowest empty state are means over any states that are degenerate with them. Those within 0.3 eV can differ, since a flatter band nearby can outweigh that state.", "The rest of the states lies in shells that aren't named, such as most elements' outer s, or in no orbital, as between the atoms. Most metals' empty p shells aren't projected on, so their neighbours' counts and shares take in part of that weight.", "The empty d shell of Sr is projected on for the shares, and not for the counts.", "The d shell of Sr is wide enough to take in part of the neighbours' states, so its weight in the filled states can be too high.", "These states are calculated without spin–orbit coupling, which would split Br 4p and In 5p.", "The remaining notes are on the crystal's structure and ground state.", "In our tests on five chlorides and bromides, the gap in r²SCAN with a U was up to 1.5 eV too narrow.", "r²SCAN+U+rVV10 can choose the wrong magnetic order, or give one to a crystal that really has none."], "caution": "The crystal's structure or ground state is in some doubt; see the notes after the results.", "structure": {"cell": {"a": 9.407, "b": 12.78, "c": 10.293, "beta": 112.19}, "sites": [["Sr", "4a", 0, 0, 0], ["Mn", "4e", 0, 0.3211, 0.25], ["In", "4e", 0, 0.6494, 0.25], ["Br", "4e", 0, 0.8894, 0.25], ["Br", "8f", 0.1381, 0.2086, 0.1345], ["Br", "8f", 0.1718, 0.4301, 0.4532]], "relaxed_in": "r²SCAN+U+rVV10 (U = 1.7 eV on Mn)", "starting_structure": "a calculated one from the Alexandria database"}, "values": {"filled_shells": {"Mn 3d": {"electrons_per_atom": 5.2, "centre_eV": -3.38, "lower_mark_eV": -4.1, "upper_mark_eV": -1.2}, "In 5s": {"electrons_per_atom": 2.0, "centre_eV": -1.98, "lower_mark_eV": -4.1, "upper_mark_eV": -0.1}, "In 5p": {"electrons_per_atom": 0.8, "centre_eV": null, "lower_mark_eV": null, "upper_mark_eV": -1.5}, "Br 4p": {"electrons_per_atom": 5.6, "centre_eV": -1.98, "lower_mark_eV": -3.5, "upper_mark_eV": -1.0}}, "shares_within_0.3_eV_of_the_valence_band_top_percent": {"Br 4p": 50, "In 5s": 44, "Mn 3d": 3, "Sr 4d": 2, "In 5p": 1, "the rest": 2}, "shares_within_0.3_eV_of_the_conduction_band_bottom_percent": {"In 5p": 65, "Mn 3d": 20, "Br 4p": 4, "Sr 4d": 3, "the rest": 9}, "shares_of_the_highest_filled_state_percent": {"Br 4p": 50, "In 5s": 46, "Mn 3d": 2, "In 5p": 1, "the rest": 1}, "shares_of_the_lowest_empty_state_percent": {"In 5p": 80, "Br 4p": 3, "Sr 4d": 3, "Mn 3d": 1, "In 5s": 1, "the rest": 12}}, "ground_state": {"method": "r²SCAN+U+rVV10", "program": "our DFT code", "energy_above_hull_meV_per_atom": 89, "magnetic_order": "antiferromagnetic", "kind_of_order_is_decided_in_this_method": false}, "notes_on_the_results": {"notes": ["Part of In 5p lies far down, among the s bands, which pull its lower mark down to −14.2 eV, and can pull its centre too, which comes out at −4.20 eV, so neither is given as a value.", "The remaining notes are on the crystal's structure and ground state.", "The magnetic order is undecided, since the lowest states are too close to rank with confidence.", "The gap depends on the order: in r²SCAN+U+rVV10 and on the same k-points, another state, with a net moment of 5.0 μB per formula unit, has a gap that is 0.06 eV narrower."]}, "run_times": {"this_property": ["Our DFT code, r²SCAN+U+rVV10 single point with density of states, 2 runs (16 atoms, 48 k-points, 384-point k-mesh for the density of states, spin-polarised): 7.3 to 9.1 min each on 16 vCPUs (Intel Xeon).", "Of these, the runs added for the analysis of the shells (methods run: r²SCAN+U+rVV10) used 2.4 vCPU-hours.", "Of these, the runs added for the analysis of the band edges (methods run: r²SCAN+U+rVV10) used 1.9 vCPU-hours.", "A calculation may also rest on runs that weren't added for it."]}}